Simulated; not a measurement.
{"property": "migration barrier of a dopant or an impurity", "host": "SnO", "host_structure": "tetragonal", "guest": "C", "defect": "interstitial C", "charge": 2, "unpaired_electrons": 0, "choice_of_charge": "A rough first look in r²SCAN tried the charges +4, +2, 0 and −2, and set aside +4, for which it had no lowest form that held its carriers. This one was taken as the lowest of the rest over part of the gap. It needn't be the stable one at a given Fermi level.", "definition": "The highest point of the lowest path that was found on which the guest can travel without end in at least one direction, counted from the defect's lowest form (a form is a relaxed local minimum), at a fixed charge and spin. As for diffusion in equilibrium, the path needn't pass through that form, though a guest that starts there has to get out of it first. The guest may take a host atom's site while that atom stays beside it (within 3.3 Å for the lowest form, unless the path has a lower one, and about 4.7 Å on the way, or 0.3 Å more in the larger cell). It leaves out the energy to form the defect, and any trapping at others.", "method": "Plane-wave PAW DFT in our DFT code, on the host's r²SCAN lattice, with the supercell fixed and all atoms free. Forms were relaxed from many starts and joined by climbing-image elastic bands, in r²SCAN at 420 eV, in 64 sites with one mean-value k-point. The search then went on from its low forms and hops in 216 sites with one mean-value k-point. In all it took 112 relaxations and 122 bands in r²SCAN. r²SCAN's barrier is from single points on the deciding structures, at 520 eV with 2×2×2 k-points. HSE06's adds to each of those the change from r²SCAN to HSE06 in the 64-site cell, where both relaxed the forms and the bands. HSE06 had no search of its own. The barrier has no spin polarisation. Single points at 420 eV, with the searches' k-points, then tested the lowest form and the highest saddle against r²SCAN's triplet and, if that lay under 2.5 eV above, against a start with opposite spins. Warnings about magnetism can come from those. A charged cell has a uniform background, and no correction, which would nearly cancel in a barrier. There is no zero-point, thermal, spin–orbit or added dispersion term.", "known_errors": "Against measured barriers of interstitials, r²SCAN missed 13 in covalent semiconductors, mostly silicon, by 0.11 eV on average (at worst 0.75 too low); 5 of H, Li and He in TiO₂, SnO₂ and In₂O₃ by 0.42 eV on average (at worst 1.15 too low); and 10 loosely measured ones, most in nitrides, by 0.43 eV on average (at worst 1.15 too low). HSE06 did about as well. None was of a halogen or in HfO₂, ZrO₂ or Al₂O₃, and a measured barrier can include trapping or be along a harder direction. The search can miss a lower form or path. A second one, with other random starts and twice the effort, moved 3 of 97 barriers by over 0.1 eV. VASP, on the same structures, came within 0.02 eV of 18 r²SCAN barriers of closed-shell defects in hosts with a gap, on average, and 0.11 at worst.", "migration_barrier_eV": {"r2SCAN": null, "HSE06": null}, "why_null": {"r2SCAN": "At the highest saddle, r²SCAN has a spin-polarised state 0.06 eV lower, in which holes have spread into the host's valence band, so the defect doesn't hold this charge there.", "HSE06": "In r²SCAN, at the saddle, holes have spread into the host's valence band, so the defect doesn't hold this charge there."}, "path": {"about": "Structures and energies here are r²SCAN's as relaxed, before the final single points, and energies count from form A. A letter stands for all of a form's copies by symmetry, and a hop may be taken either way. Up to five of the lowest forms are listed, with those on the path. Other atoms than those named may lie well off their sites.", "forms": {"A": {"r2SCAN_energy_eV": 0.0, "is": "C between the sites. Nearest to the guest are 2 O at 1.28 Å."}, "B": {"r2SCAN_energy_eV": 1.08, "is": "C between the sites. Nearest to the guest are 1 O at 1.24 Å."}, "C": {"r2SCAN_energy_eV": 1.09, "is": "C between the sites. Nearest to the guest are 2 Sn at 2.09 to 2.18 Å and 2 Sn at 2.44 Å."}, "D": {"r2SCAN_energy_eV": 1.17, "is": "C between the sites. Nearest to the guest are 3 Sn at 2.09 to 2.17 Å."}, "E": {"r2SCAN_energy_eV": 1.17, "is": "C between the sites. Nearest to the guest are 3 Sn at 2.12 to 2.19 Å."}}, "hops": [{"hop": 1, "between": ["C", "E"], "largest_moves": "C by 1.3 Å", "r2SCAN_energies_along_it_eV": [1.09, 1.14, 1.27, 1.18, 1.18, 1.17], "is_the_highest": true}, {"hop": 2, "between": ["C", "C"], "largest_moves": "C by 1.9 Å", "r2SCAN_energies_along_it_eV": [1.09, 1.13, 1.24, 1.19, 1.23, 1.19, 1.11, 1.1]}], "a_sequence_of_hops_that_repeats": [1, 1, 2], "at_the_highest_saddle": "Nearest to the guest are 3 Sn at 2.09 to 2.33 Å.", "r2SCAN_top_of_the_lowest_path_found_that_passes_through_A_as_relaxed_eV": 1.59}, "r2SCAN_as_relaxed_by_sites_in_the_supercell_eV": {"64": 1.43, "216": 1.27, "64, for the larger cell's form and saddle": 1.11}, "structures": {"about": "The cells are the host's r²SCAN ones. The atoms are those within 4.5 Å of the guest, in Å from it, as r²SCAN relaxed them. The saddle needn't lie beside the lowest form.", "space_group": "P4/nmm (129)", "conventional_cell_ang": [[3.808, 0.0, 0.0], [0.0, 3.808, 0.0], [0.0, 0.0, 4.94]], "supercell_ang": [[-11.423, 11.423, 0.0], [-11.423, -11.423, 0.0], [11.423, 0.0, 14.819]], "lowest_form": ["C 0.00 0.00 0.00", "O 0.45 -1.09 -0.50", "O -1.09 0.45 -0.50", "Sn 1.16 1.16 1.45", "Sn -1.53 -1.53 -1.74", "O 0.72 2.70 -0.01", "O 2.70 0.72 0.00", "Sn -1.11 2.82 -1.32", "Sn 2.83 -1.11 -1.32", "O -3.13 -1.20 -0.32", "O -1.19 -3.13 -0.32", "Sn -3.21 0.69 0.93", "Sn 0.70 -3.21 0.93", "O -2.96 2.57 -0.18", "O 2.57 -2.96 -0.18", "Sn -1.06 -1.06 3.63", "Sn 2.66 2.66 -1.25", "Sn 0.69 0.69 -4.01", "Sn -3.10 -3.10 0.90"], "highest_saddle": ["C 0.00 0.00 0.00", "Sn -0.02 -0.45 2.04", "Sn 1.51 0.99 -1.16", "Sn -1.85 1.04 -0.96", "O -0.20 1.15 -2.46", "O 1.72 -0.79 -2.32", "O -2.06 -0.76 -2.17", "Sn 1.72 -2.57 -0.99", "O -0.07 1.37 3.11", "O -0.17 -2.69 -2.13", "Sn -2.04 -2.62 -0.97", "O -1.94 -0.54 2.86", "Sn -0.21 -0.84 -3.42", "O 1.82 -0.54 3.01", "O -0.05 -2.42 2.77", "Sn -0.10 3.25 1.85", "O 1.59 3.02 -1.86", "O 3.48 1.13 -1.87", "O -1.92 3.11 -1.95", "Sn 3.71 -0.56 1.78", "Sn -3.89 -0.57 1.70"]}, "warnings_in_any_run_including_those_set_aside": {"cutoff_below_recommended": "The cutoff of 420 eV is below the recommended 500 eV.", "neb_end_point": "The last end point has a residual force of 0.663 eV/Å, so the barrier from this end point is underestimated.", "barrier_in_doubt": "The path is highest at an end point, so it has no barrier, to the accuracy of force_tolerance.", "lost_moment": "An atom or the cell lost its initial magnetic moment.", "gap_may_close": "The band gap may be spurious or overestimated because this calculation uses exact exchange with too few k-points."}, "run_times": ["a first look at one charge, with several r²SCAN relaxations side by side, in our DFT code (65 atoms): 269 s on 16 vCPUs (AMD EPYC).", "a stretch of the search, which is many r²SCAN relaxations and elastic bands, in our DFT code, 8 runs (65 to 217 atoms): 3,064 to 7,218 s each on 16 vCPUs (AMD EPYC, Intel Xeon).", "r²SCAN single point, in our DFT code, 2 runs (65 atoms): 19 to 23 s each on 16 vCPUs (AMD EPYC, Intel Xeon).", "r²SCAN single point, at the higher cutoff and on the finer mesh, in our DFT code, 4 runs (217 atoms): 290 to 413 s each on 16 vCPUs (AMD EPYC).", "relaxations in r²SCAN and then in HSE06, in our DFT code (65 atoms): 103 s on 16 vCPUs (AMD EPYC).", "elastic bands in r²SCAN and then in HSE06, with their ends' relaxations, in our DFT code, 3 runs (65 atoms): 419 to 964 s each on 16 vCPUs (AMD EPYC).", "HSE06 single point, in our DFT code (65 atoms): 45 s on 16 vCPUs (AMD EPYC).", "r²SCAN single points that test a closed shell against spin-polarised states, in our DFT code (217 atoms): 954 s on 16 vCPUs (AMD EPYC).", "r²SCAN and HSE06 single points that test a closed shell against spin-polarised states, in our DFT code, 2 runs (65 atoms): 346 to 351 s each on 16 vCPUs (AMD EPYC)."]}